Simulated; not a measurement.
{"material": "amorphous C₅₂Si₂₄H₁₉O₅ at 2.405 g/cm³", "family": "covalent amorphous films", "design": {"base": "C", "second": "Si", "second_percent": 24, "third": "O", "third_percent": 5, "fourth": "H", "fourth_percent": 19, "packing": 93}, "nominal_atomic_percent": {"C": 52.0, "H": 19.0, "O": 5.0, "Si": 24.0}, "method": "One cell of this glass, which learned potentials quenched from the melt and DFT then relaxed. One cell's values scatter about the glass's. Springs hindered gas molecules from forming while it was hot, and O from bonding to C or H. The density is an input. So fast a quench leaves far more dangling bonds than a real film has, and the composition may really crystallise or unmix. VASP then calculated the cells in r²SCAN+rVV10 at one k-point, without spin. A cell counts as relaxed if no force is over 0.15 eV/Å. A learned potential proposes how the ions follow a strain or a field, and directions in which it slides are pinned. That can leave one cell's modulus a fifth too high. The moduli are Voigt's averages, an upper bound. Neighbours are counted within 0.4 Å of the sum of their covalent radii but not across four-membered rings, and their means are over the atoms other than hydrogen. The mean bond length averages each kind of bond's median, and leaves out bonds to hydrogen. The formation energy is from the elements' crystals and molecules, whose runs had their own cutoff and k-meshes, with no correction. The electrons' responses are plain r²SCAN's. The spectrum is of independent electrons on a finer mesh, with the empty bands raised by HSE06's shift. The index is at 633 nm, from ε∞ in a finite field, with that spectrum's dispersion. A defect's absorption can pull a cell's index below √ε∞.", "check_against_measurements": {"summary": "Against measurements on deposited films, at their measured densities, this method's mean error, and its root-mean-square error in a change, were: Young's modulus 15% high and 31% (9 cases, and 4 with no value); index 31% high and 76% (10 cases, and 7 with no value); dielectric constant κ 4% low and 23% (13 cases, and 1 with no value). Over amorphous materials of all sorts, they were 1% high and 2% for 50 bond lengths, and 1% high and 13% for 53 coordination numbers. The index did no better than predicting no change. No formation energy or thermal conductivity was compared.", "properties": {"Young's modulus": {"bar": "missed, with an error in a change of 31%, against a bar of 22% and 143% for predicting no change", "least_change_taken_as_resolved": "37%"}, "dielectric constant κ": {"bar": "missed, with an error in a change of 23%, against a bar of 15% and 40% for predicting no change", "least_change_taken_as_resolved": "27%"}, "mean bond length": {"bar": "missed, with an error in a change of 2.7% among films, against a bar of 2% and 22% for predicting no change", "least_change_taken_as_resolved": "4%"}, "mean coordination number": {"bar": "missed, with an error in a change of 13% (15% among films), against a bar of 10% and 69% for predicting no change", "least_change_taken_as_resolved": "17%"}}, "failed": {"refractive index": "an error in a change of 76%, against a bar of 3.5% and 18% for predicting no change"}}, "atoms_in_the_cell": {"C": 60, "H": 22, "O": 6, "Si": 28}, "density_g_per_cm3": 2.405, "youngs_modulus_gpa": 191.081, "mean_coordination": 3.617, "mean_bond_length_angstrom": 1.753, "formation_energy_ev_per_atom": 0.036, "pressure_gpa": 1.089, "static_dielectric_constant": 7.848, "refractive_index": 2.559, "bulk_modulus_gpa": 118.41, "shear_modulus_gpa": 77.609, "electronic_dielectric_constant": 5.564, "hse06_gap_between_levels_at_gamma_ev": 1.065, "failures": [], "structure_from_the_learned_potential": {"cubic_cell_side_angstrom": 10.392, "positions_angstrom": {"C": [[5.896, 5.253, 1.785], [3.719, 6.137, 7.376], [3.073, 8.724, 4.537], [1.483, 4.545, 9.043], [3.569, 7.713, 3.5], [5.986, 4.732, 9.103], [5.595, 8.92, 1.499], [4.863, 2.982, 5.116], [6.518, 8.994, 7.714], [8.782, 3.628, 5.094], [1.955, 8.311, 5.484], [7.933, 10.317, 1.408], [3.329, 6.381, 3.356], [2.693, 9.553, 7.649], [3.805, 9.78, 6.755], [6.834, 6.486, 4.705], [1.92, 1.822, 8.356], [5.18, 10.072, 2.083], [1.47, 9.217, 6.675], [2.676, 1.354, 4.611], [1.508, 7.023, 5.69], [1.116, 1.606, 4.94], [3.034, 10.101, 0.454], [5.049, 8.555, 0.156], [9.063, 10.304, 6.409], [0.843, 2.262, 0.785], [7.661, 5.611, 6.799], [4.882, 0.363, 7.092], [3.802, 0.303, 1.761], [5.889, 2.368, 2.233], [7.484, 4.043, 4.865], [8.045, 7.246, 5.181], [8.468, 6.797, 6.384], [4.326, 7.143, 8.09], [9.473, 5.258, 8.327], [8.592, 4.596, 7.355], [6.792, 8.217, 2.031], [9.413, 4.051, 6.286], [0.412, 1.995, 3.593], [0.371, 4.791, 8.053], [7.933, 8.94, 1.982], [6.115, 10.037, 6.507], [5.528, 9.215, 5.318], [3.504, 8.672, 0.119], [7.609, 10.385, 10.279], [0.297, 4.083, 6.79], [7.496, 1.321, 4.203], [4.906, 0.726, 8.587], [8.837, 6.537, 8.779], [4.193, 5.954, 5.994], [6.884, 5.142, 5.605], [2.731, 2.646, 7.26], [9.264, 7.407, 7.523], [8.514, 3.35, 2.109], [5.777, 7.568, 7.606], [5.025, 4.015, 8.073], [6.811, 3.473, 9.713], [0.617, 4.967, 2.456], [4.081, 9.228, 5.522], [3.183, 3.481, 2.347]], "H": [[7.797, 1.022, 9.969], [3.115, 7.962, 0.862], [5.981, 5.859, 0.872], [4.2, 8.183, 2.758], [9.345, 5.177, 0.373], [8.92, 0.37, 1.542], [5.328, 5.117, 9.882], [1.508, 1.401, 0.845], [1.193, 1.154, 7.849], [5.911, 9.401, 4.319], [8.451, 8.085, 4.636], [0.552, 5.289, 3.498], [0.429, 1.098, 2.976], [9.179, 6.97, 9.712], [10.224, 1.891, 0.964], [1.406, 9.966, 2.862], [8.861, 8.538, 2.378], [1.257, 5.677, 1.93], [8.42, 9.828, 9.779], [1.456, 5.274, 9.847], [1.979, 10.015, 0.721], [5.316, 7.528, 10.29]], "O": [[8.494, 6.195, 2.513], [2.287, 4.121, 4.877], [4.172, 2.532, 10.342], [7.449, 1.998, 7.278], [1.485, 7.386, 8.726], [9.574, 2.531, 8.997]], "Si": [[8.993, 2.503, 3.645], [6.927, 3.573, 1.301], [4.217, 2.17, 1.559], [1.488, 3.077, 6.028], [6.034, 9.784, 9.396], [3.922, 1.683, 6.109], [8.136, 3.038, 8.394], [5.3, 2.495, 9.112], [0.355, 0.174, 6.016], [2.753, 10.313, 3.382], [6.919, 6.221, 8.364], [3.39, 3.011, 4.05], [3.072, 0.52, 9.071], [0.779, 2.834, 9.44], [6.362, 2.795, 4.02], [9.296, 4.926, 1.824], [1.266, 3.249, 2.29], [3.966, 5.211, 2.035], [5.515, 7.323, 5.713], [6.678, 0.722, 2.567], [5.244, 4.414, 6.205], [8.356, 8.972, 7.316], [2.676, 5.809, 4.949], [6.906, 6.475, 2.785], [7.556, 0.856, 6.025], [3.152, 4.391, 8.095], [0.71, 7.576, 7.276], [2.981, 8.09, 8.831]]}}, "structure_relaxed_by_dft": {"cubic_cell_side_angstrom": 10.392, "positions_angstrom": {"C": [[5.92, 5.245, 1.749], [3.721, 6.131, 7.365], [3.077, 8.702, 4.547], [1.459, 4.548, 9.081], [3.586, 7.702, 3.492], [5.985, 4.73, 9.1], [5.61, 8.927, 1.499], [4.89, 2.986, 5.106], [6.502, 8.99, 7.703], [8.776, 3.646, 5.085], [1.963, 8.295, 5.49], [7.958, 10.315, 1.391], [3.352, 6.368, 3.306], [2.691, 9.539, 7.675], [3.817, 9.732, 6.775], [6.823, 6.485, 4.687], [1.925, 1.838, 8.33], [5.173, 10.074, 2.088], [1.474, 9.212, 6.695], [2.691, 1.369, 4.667], [1.512, 7.012, 5.704], [1.122, 1.599, 4.964], [3.024, 10.088, 0.48], [5.048, 8.527, 0.179], [9.06, 10.309, 6.41], [0.825, 2.231, 0.794], [7.648, 5.629, 6.801], [4.882, 0.358, 7.101], [3.788, 0.299, 1.766], [5.886, 2.352, 2.208], [7.508, 4.084, 4.851], [8.029, 7.274, 5.176], [8.462, 6.827, 6.381], [4.331, 7.122, 8.108], [9.464, 5.28, 8.336], [8.596, 4.637, 7.343], [6.806, 8.214, 2.02], [9.413, 4.066, 6.3], [0.428, 1.982, 3.605], [0.362, 4.815, 8.082], [7.961, 8.912, 1.926], [6.116, 10.039, 6.515], [5.543, 9.204, 5.315], [3.505, 8.659, 0.156], [7.63, 0.005, 10.269], [0.292, 4.088, 6.808], [7.501, 1.33, 4.189], [4.907, 0.71, 8.602], [8.825, 6.569, 8.797], [4.189, 5.948, 5.973], [6.874, 5.168, 5.596], [2.743, 2.686, 7.271], [9.253, 7.423, 7.547], [8.526, 3.336, 2.069], [5.762, 7.574, 7.593], [5.014, 4.019, 8.074], [6.811, 3.471, 9.699], [0.619, 4.949, 2.461], [4.079, 9.197, 5.552], [3.178, 3.459, 2.35]], "H": [[7.767, 1.049, 9.965], [3.116, 7.947, 0.901], [6.053, 5.85, 0.836], [4.249, 8.202, 2.794], [9.35, 5.188, 0.341], [8.944, 0.373, 1.539], [5.314, 5.103, 9.881], [1.479, 1.358, 0.841], [1.194, 1.169, 7.8], [5.892, 9.462, 4.314], [8.403, 8.138, 4.634], [0.504, 5.228, 3.516], [0.462, 1.079, 2.985], [9.163, 7.002, 9.737], [10.193, 1.895, 0.991], [1.394, 9.978, 2.945], [8.895, 8.488, 2.291], [1.267, 5.687, 1.981], [8.452, 9.863, 9.75], [1.449, 5.248, 9.915], [1.964, 9.979, 0.747], [5.306, 7.492, 10.322]], "O": [[8.516, 6.185, 2.512], [2.293, 4.127, 4.887], [4.15, 2.538, 10.334], [7.467, 2.029, 7.247], [1.461, 7.387, 8.767], [9.576, 2.513, 8.973]], "Si": [[8.995, 2.5, 3.611], [6.915, 3.585, 1.293], [4.196, 2.175, 1.557], [1.497, 3.091, 6.031], [6.036, 9.759, 9.4], [3.947, 1.712, 6.134], [8.135, 3.052, 8.393], [5.283, 2.481, 9.106], [0.367, 0.183, 6.061], [2.766, 10.317, 3.428], [6.895, 6.229, 8.369], [3.404, 3.02, 4.047], [3.062, 0.511, 9.072], [0.772, 2.82, 9.453], [6.375, 2.813, 3.985], [9.311, 4.919, 1.802], [1.285, 3.229, 2.294], [3.909, 5.275, 1.816], [5.507, 7.33, 5.699], [6.687, 0.717, 2.561], [5.236, 4.426, 6.194], [8.327, 8.964, 7.291], [2.692, 5.838, 4.908], [6.915, 6.445, 2.771], [7.554, 0.861, 6.009], [3.141, 4.43, 8.142], [0.708, 7.566, 7.295], [2.978, 8.055, 8.866]]}}, "run_times": ["melt and quenches on learned NEPs in LAMMPS, and an anneal on PET-MAD-S 1.6, 6 runs (113 to 117 atoms): 3,181 to 3,476 s each on 4 vCPUs (Intel Xeon).", "r²SCAN+rVV10 relaxation in VASP, 6 runs (113 to 117 atoms): 297 to 1,276 s each on 16 vCPUs (AMD EPYC).", "r²SCAN response to a field in VASP, 4 runs (113 to 117 atoms): 1,336 to 4,397 s each on 16 vCPUs (AMD EPYC, Intel Xeon).", "r²SCAN+rVV10 force constants in VASP, 4 runs (113 to 117 atoms): 323 to 657 s each on 16 vCPUs (AMD EPYC, Intel Xeon).", "r²SCAN+rVV10 elastic constants in VASP, 6 runs (113 to 117 atoms): 561 to 1,703 s each on 16 vCPUs (AMD EPYC, Intel Xeon).", "HSE06 levels in VASP, 4 runs (113 to 117 atoms): 97 to 587 s each on 16 vCPUs (AMD EPYC).", "r²SCAN optical spectrum in VASP, 4 runs (113 to 117 atoms): 320 to 460 s each on 16 vCPUs (AMD EPYC)."]}